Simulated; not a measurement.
{"step": "cyclo[CH2CH2CH2CHCH]* → cyclo[CH2CH2CHCHCH]* + H*", "face": "TaSi₂(10-12)", "about": "Part of a network of reactions for the thermal atomic layer deposition of TaSi2 on itself. The slab was cut from the crystal at rev-vdW-DF2's lattice (a = 4.800, c = 6.586 Å), and is 7.6 Å thick, with its lowest 52% of atoms held and Si outermost. In rev-vdW-DF2 it had the lowest surface energy of 24 endings of 6 low-index faces that aren't polar, each in its smallest cell, at chemical potentials midway between those of the film's equilibria with its two neighbouring solids. In rev-vdW-DF2's tests of this slab with Cl, CO and an adatom, a finer k-mesh than the energies' moved an energy of adsorption by up to 0.009 eV (0.6%), a wider cell (where the site was the same) by 0.01 eV (0.7%), and more held layers by 0.06 eV (3.8%), where the percentages are of those energies' mean size.", "method": "Plane-wave PAW DFT in our DFT code. rev-vdW-DF2 made the structures and vibrations, from starts that learned potentials proposed, and r²SCAN+rVV10, optB88-vdW and RPBE are single points on those structures. optB88-vdW is close kin to rev-vdW-DF2, so their agreement shows little, and RPBE has no dispersion, so it binds large fragments too weakly. A star marks what is adsorbed. Each fragment is alone in its cell on a clean face, where a film that grows is crowded and rough. Energies are electronic, with no zero-point energy unless they say so. The slab is Ta27Si60, with its lowest 45 atoms held, in a cell of 1.53 nm² by 25 Å, with a dipole correction. Its k-mesh is 2×2 shifted for structures and 3×3 shifted for energies, which are extrapolated from a Gaussian smearing of 0.2 eV. Each energy had a search for lower electronic states. rev-vdW-DF2's also tested for a magnet, and the other methods have spin only where it found one. Wavenumbers are with the slab held still, so by the reduced mass the stretch of a bond to one of its atoms is too low, by up to about half where that atom is much the lighter. Reactants and products are each at their lowest found, and apart, from runs that aren't among those timed here. Free molecules and solids were relaxed in rev-vdW-DF2 too, in cells and meshes of their own, and each method has one cutoff for them and the slab. Atoms count as bonded within 1.22 times the sum of their covalent radii plus 0.1 Å, and hollows of different stacking aren't told apart.", "search": "The learned potential PET-MAD began 18 scans and 40 guesses with the bonds half made, and refined the lowest, which it also tried at 24 other places. Another learned potential climbed from 32 copies of the lowest tops. DFT tried 4 of the lowest paths, and a lower one may exist. Moves between sites and conformers are taken to be faster than the step. One calculator jumped between all these structures, which is the likely cause of any warning on its trajectory's energy.", "known_errors": ["Against 15 barriers of small molecules on Ru, Rh, Ir and NiAl, derived from measurements (three are those of functionals that match molecular beams, one of them RPBE), the mean absolute error was 0.41 eV (46% of the mean size) in rev-vdW-DF2, 0.50 (55%) in r²SCAN+rVV10, 0.35 (39%) in optB88-vdW and 0.16 (18%) in RPBE. On average rev-vdW-DF2 put the 7 from the gas 0.56 eV (77%) too low, the 5 splittings on the surface 0.29 eV (31%) too low and the 3 recombinations 0.28 eV (22%) too high. In rev-vdW-DF2, 29 differences between them of over 0.2 eV (0.87 on average) were 58% off, and 86% had the right sign. So rev-vdW-DF2 missed our pass mark (0.2 eV and 25%, with differences under 50% off and 85% right in sign). RPBE met it. Trends between faces are barely tested. No measured case had a halogen, a precursor or a large ligand, or was on Mo or a silicide.", "A random 162 steps were searched again on PET-MAD alone, about three times as hard and from another seed. In rev-vdW-DF2 its top was over 0.1 eV lower (about 14% of a typical barrier) in 24, and that much higher in 11. Only 10 of the lower ones were converged saddles that lead to the products, and those were at most 0.5 eV lower.", "As a test of the program alone, VASP made r²SCAN+rVV10 single points on the same structures for 1099 steps of smaller fragments without spin. Its barriers differed from our DFT code's by a mean 0.004 eV (0.6% of their mean size), and by at most 0.03."], "outcome": "The top is a saddle that was converged on DFT's forces, with a negative curvature along its mode. DFT relaxations from its two sides gave the structures before and after it. Those could stop at 0.05 eV/Å, so either may be a shelf and no true minimum.", "top_above_the_reactants_eV": {"rev-vdW-DF2": 0.66, "r²SCAN+rVV10": 0.69, "optB88-vdW": 0.75, "RPBE": 0.79, "range": "0.13 eV, 18% of their mean size (0.09 eV without RPBE)"}, "top_above_the_free_molecule_eV": {"rev-vdW-DF2": -0.37, "r²SCAN+rVV10": -0.55, "optB88-vdW": -0.27, "RPBE": 0.77, "range": "1.32 eV, 269% of their mean size (0.28 eV without RPBE)", "signs": "differ, but only by RPBE's"}, "reaction_energy_eV": {"rev-vdW-DF2": -0.03, "r²SCAN+rVV10": -0.08, "optB88-vdW": 0.06, "RPBE": 0.18, "range": "0.26 eV, of values near zero (0.14 eV without RPBE)", "signs": "differ"}, "rates": {"about": "By transition-state theory, at kT/h over the highest in free energy of the top and the two sides, with no tunnelling, diffusion or count of equivalent paths. Where two fragments meet, a constant is per site, and is to be multiplied by both coverages. The adsorbate's atoms vibrate harmonically on a rigid slab, with imaginary modes and those under 50 cm⁻¹ raised to that, which understates the entropy of what is loosely bound.", "°C": [200, 300, 400], "forward": {"rev-vdW-DF2_zero_point_change_to_the_top_eV": -0.15, "rev-vdW-DF2_prefactor_over_the_top_at_300_°C_per_s": "6.4e+12", "log10_rate_constant_per_s": {"rev-vdW-DF2": [7.3, 8.3, 9.0], "r²SCAN+rVV10": [7.0, 8.1, 8.8], "optB88-vdW": [6.3, 7.5, 8.4], "RPBE": [5.9, 7.2, 8.1], "range": [1.4, 1.1, 0.9], "range_without_RPBE": [1.0, 0.8, 0.6]}}, "backward": {"rev-vdW-DF2_zero_point_change_to_the_top_eV": -0.02, "rev-vdW-DF2_prefactor_over_the_top_at_300_°C_per_s": "2.4e+13", "log10_rate_constant_per_s": {"rev-vdW-DF2": [6.1, 7.4, 8.3], "r²SCAN+rVV10": [5.2, 6.7, 7.7], "optB88-vdW": [6.1, 7.4, 8.4], "RPBE": [6.9, 8.1, 8.9], "range": [1.7, 1.4, 1.2], "range_without_RPBE": [0.9, 0.7, 0.7]}}, "from_the_gas": {"about": "Of an ideal gas that is trapped at every collision, and then either leaves or takes this step, on 15 sites a nm².", "collisions_per_site_and_s_at_10_Pa": [9800.0, 8900.0, 8200.0], "log10_chance_per_collision": {"rev-vdW-DF2": [-0.4, -1.1, -1.5], "r²SCAN+rVV10": [0.0, -0.1, -0.4], "optB88-vdW": [-1.3, -1.9, -2.3], "RPBE": [-12.4, -11.0, -10.0], "range": [12.4, 10.9, 9.6], "range_without_RPBE": [1.3, 1.8, 1.9]}}}, "in_rev-vdW-DF2": {"apart": {"cyclo[CH2CH2CH2CHCH]*": "C to 1 Si; C to 1 Si and 1 Ta; H to 1 Ta", "cyclo[CH2CH2CHCHCH]*": "C to 1 Ta; C to 1 Si and 1 Ta; C to 1 Si", "H*": "H to 1 Si and 1 Ta"}, "along_the_path": {"before": {"eV_against_the_top_on_the_structures_mesh": -0.27, "parting_C5–H7_Å": 1.15, "bonded": "C to 1 Si; C to 1 Si and 1 Ta; C to 1 Ta; H to 1 Ta"}, "top": {"eV_against_the_top_on_the_structures_mesh": 0.0, "parting_C5–H7_Å": 1.56, "bonded": "C to 1 Si; C to 1 Ta (×2); H to 1 Si and 1 Ta"}, "after": {"eV_against_the_top_on_the_structures_mesh": -0.14, "parting_C5–H7_Å": 2.18, "bonded": "C to 1 Si; C to 1 Ta; H to 1 Si and 1 Ta"}}, "at_the_top": {"bonds_to_the_slab_Å": {"C1–Si(s)": [1.9], "C3–Ta(s)": [2.5], "C5–Ta(s)": [2.59], "H7–Si(s)": [1.88], "H7–Ta(s)": [1.91]}, "own_bonds_Å": {"C1–C3": 1.52, "C3–C5": 1.42, "C5–C8": 1.53, "C1–C11": 1.54, "C8–C11": 1.55}, "bader_charge_e": -0.99, "bader_charges_e": {"C1": -0.62, "C3": -0.23, "C5": -0.12, "C8": 0.03, "C11": 0.05}, "work_function_eV": {"clean": 4.94, "with_it": 4.29}, "d_band_centre_of_the_bonded_atoms_when_clean_eV": 0.62, "largest_move_of_a_slab_atom_Å": 0.31, "wavenumbers_cm-1": "759i 66 94 139 186 212 315 419 552 649 682 733 803 820 890 896 928 962 1011 1024 1048 1088 1154 1171 1213 1244 1267 1295 1341 1425 1441 1513 2880 2935 2978 2986 2991 3047 3066", "structure_Å": "C1 0.00 0.00 1.77; H2 1.06 -0.06 2.07; C3 -0.49 1.42 1.52; H4 0.20 2.26 1.54; C5 -1.84 1.54 1.95; H6 -2.22 2.51 2.30; H7 -2.94 1.45 0.84; C8 -2.27 0.26 2.68; H9 -2.71 0.51 3.65; H10 -3.05 -0.30 2.13; C11 -0.97 -0.58 2.81; H12 -1.16 -1.66 2.67; H13 -0.54 -0.45 3.81; Si(s) -0.20 -0.53 -0.04; Ta(s) -1.74 1.63 -0.64; Si(s) -4.13 0.39 -0.15"}}, "notes": ["No barrier was sought between the gas and its adsorbed state."], "run_times": ["a search for a fragment's poses with the learned potential PET-MAD (100 atoms): 302 s on 16 vCPUs (AMD EPYC).", "a search for a step's saddles with the learned potential PET-MAD (100 atoms): 757 s on 16 vCPUs (AMD EPYC).", "rev-vdW-DF2 search for a saddle and its ends in our DFT code, with the learned potential PET-MAD choosing the steps, 2 runs (100 atoms): 350 to 861 s each on 16 vCPUs (AMD EPYC).", "rev-vdW-DF2 relaxation of a slab in our DFT code (87 atoms): 36 s on 16 vCPUs (AMD EPYC).", "rev-vdW-DF2 single point on a slab in our DFT code, with a search for lower electronic states, 3 runs (87 to 100 atoms): 24 to 328 s each on 16 vCPUs (AMD EPYC).", "r²SCAN+rVV10 single point on a slab in our DFT code, with a search for lower electronic states, 2 runs (87 to 100 atoms): 135 to 268 s each on 16 vCPUs (AMD EPYC).", "optB88-vdW single point on a slab in our DFT code, with a search for lower electronic states, 2 runs (87 to 100 atoms): 43 to 70 s each on 16 vCPUs (AMD EPYC).", "RPBE single point on a slab in our DFT code, with a search for lower electronic states, 2 runs (87 to 100 atoms): 48 to 55 s each on 16 vCPUs (AMD EPYC).", "searches for saddles and their ends with a learned potential, and not DFT (100 atoms): 22 s on one shared H100.", "rev-vdW-DF2 force constants of an adsorbate by finite differences in our DFT code, 3 runs (100 atoms): 425 to 536 s each on 16 vCPUs (AMD EPYC)."]}